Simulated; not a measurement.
{"material": "rutile TiO₂ with 1 In for Ti and 1 Cl for O in 8 formula units, in the lowest arrangement found, stress-free", "wanted": "its energy against competing phases", "series": ["rutile TiO₂ with 1 M for Ti and 1 Cl for O in 8 formula units, in the lowest arrangement found, stress-free: M changes", "rutile TiO₂ with 1 In for Ti in 8 formula units, made neutral, in the lowest arrangement found, stress-free: what makes it neutral changes", "rutile TiO₂ with n times 1 In for Ti and 1 Cl for O, in the lowest arrangement found, stress-free: the share changes"], "method": "Plane-wave PAW DFT in VASP 6.6.1 (a patched build, r10 and r13), at 0 K and without spin, in a neutral periodic cell, Ti₇InO₁₅Cl. It has a cutoff of 600 eV, mostly the GW potentials, a correction for Pulay stress, and 16 k-points, moved a quarter of a step off Γ. The learned potential PET-MAD relaxed all 5 distinct arrangements of the added and missing atoms. It then searched for distortions from 184 shaken starts, and PBEsol relaxed its lowest 3 minima and went on from the lowest. The arrangements had two searches, of which the second and longer favoured symmetric ones, and replaced the first only if PBEsol put it 3 meV per formula unit lower. Each functional relaxed the atoms and the lattice itself, and went on downhill wherever a vibration at Γ was unstable, alone or with a strain, whose stiffness was taken from the learned potential. So only distortions with this cell's period were tried. Each other phase has its own search and relaxations, in a cell and on a k-mesh of its own. The α-PbO₂-type cell had no test of its vibrations in DFT. PBEsol had put 3 other forms of the anatase cell, with up to 5.3% less volume, within 13 meV per formula unit of its own, so r²SCAN+rVV10 and the LDA then relaxed them too. Since the functionals then had different forms of the anatase cell, PBEsol relaxed another functional's form too. That gave no minimum of this phase over 0.5 meV per formula unit below the one that each functional already had, which may be such a form itself. Each functional's values are for the lowest minimum of this phase that it reached, to within 0.5 meV per formula unit, and any force constants that it takes from PBEsol are for PBEsol's own relaxation of that form or of its start. HSE06's energies are for the r²SCAN+rVV10 structures, as PBEsol's on a fine k-mesh plus the hybrid's change from it on a coarse one. For the anatase cell it has the lower of two: on the form that r²SCAN+rVV10 kept, and on that functional's relaxation of the one that PBEsol had chosen.", "definitions": "A formula unit is that of the undoped host, TiO₂, with its share of any added or missing atoms. Energies have no zero-point or thermal part, and no surfaces. A cell's framework is the bonds of the cations on Ti's sites, up to 1.3 times each one's mean length. The cell counts as its phase while it keeps most of the ideal framework's bonds, gains few others, and keeps roughly its shape, so it may be tilted, distorted, or rebuilt around a dopant. Coordinations are Hoppe's effective ones.", "known_errors": ["Against measurements, where the first method is judged by marks that were set beforehand.", "The enthalpy from undoped rutile to anatase, brookite and α-PbO₂-type TiO₂, in r²SCAN+rVV10, PBEsol, the LDA and HSE06: 3 changes are off by 169%, 287%, 240% and 305% of their mean size (mark 50%); the sign is right in 0, 0, 0 and 0 of 3 (mark 100%). That misses.", "Every method here puts undoped anatase, brookite and α-PbO₂-type TiO₂ below rutile, though all three are measured to lie above it.", "In four cases, finer k-meshes moved these energies by up to 1.5 meV per formula unit (6% of that difference), and HSE06's by up to 4 meV (1% of that one).", "A doped cell is one arrangement, and not an average over them. So the arrangement, and the cell's shape, can decide the sign of a change, and of a trend with the share.", "The learned potential slightly favours polar forms. Of the first 135 cells that were searched again from another seed, two ended lower, by 1 and 4 meV per formula unit. "], "doubts": ["Some of these results are doubtful; see the notes after them."], "the anatase phase's energy over the rutile one's, in meV per formula unit": {"r²SCAN+rVV10": 102.0, "PBEsol": 40.2, "LDA": 64.2, "HSE06": 11.5, "methods_agree_on_the_sign": "yes"}, "the α-PbO₂-type phase's energy over the rutile one's, in meV per formula unit": {"r²SCAN+rVV10": 25.1, "PBEsol": 25.8, "LDA": 15.1, "HSE06": 52.5, "methods_agree_on_the_sign": "yes"}, "changes": {"from": "rutile TiO₂, stress-free", "the anatase phase's energy over the rutile one's, in meV per formula unit": {"r²SCAN+rVV10": 106.3, "PBEsol": 103.0, "LDA": 98.8, "HSE06": 102.8, "methods_agree_on_the_sign": "yes"}, "the α-PbO₂-type phase's energy over the rutile one's, in meV per formula unit": {"r²SCAN+rVV10": 51.7, "PBEsol": 48.2, "LDA": 43.6, "HSE06": 58.7, "methods_agree_on_the_sign": "yes"}}, "each_phase_in_r²SCAN+rVV10": {"rutile": {"space_group": "Cm", "a_b_c_A": [4.735, 4.736, 3.027], "volume_per_formula_unit_A3": 33.84, "mean_bond_A_and_coordination": {"Ti": [1.93, 5.2], "In": [2.162, 6.0]}, "framework's_bonds": {"ideal": 48, "lost": 0, "new": 0}, "largest_shift_from_an_ideal_site_A": 0.39, "HSE06_gap_eV": 3.57}, "anatase": {"space_group": "P1", "a_b_c_A": [3.772, 4.013, 9.638], "volume_per_formula_unit_A3": 36.47, "mean_bond_A_and_coordination": {"In": [2.134, 5.2], "Ti": [1.937, 5.3]}, "framework's_bonds": {"ideal": 48, "lost": 0, "new": 0}, "largest_shift_from_an_ideal_site_A": 0.72, "HSE06_gap_eV": 3.94}, "α-PbO₂-type": {"space_group": "P1", "a_b_c_A": [4.685, 5.67, 4.994], "volume_per_formula_unit_A3": 33.09, "mean_bond_A_and_coordination": {"In": [2.163, 5.7], "Ti": [1.918, 4.8]}, "framework's_bonds": {"ideal": 48, "lost": 1, "new": 0}, "largest_shift_from_an_ideal_site_A": 0.43, "HSE06_gap_eV": 4.11}}, "notes_on_the_results": {"doubts": ["The anatase cell ends in another form in PBEsol than in r²SCAN+rVV10 and the LDA, so their values are for different structures, in which some distances differ by about 1.0 Å or more, even at one volume.", "The functionals end in different forms of the anatase cell, whose framework's bonds number 48 in r²SCAN+rVV10, 41 in PBEsol and 48 in the LDA.", "HSE06's energy for the anatase cell isn't for the form that r²SCAN+rVV10 kept, but for another of that functional's relaxed forms, which HSE06 puts 25 meV per formula unit lower."]}, "run_times": ["a search with the learned potential PET-MAD, 3 runs (24 atoms): 89 to 106 s each on 16 vCPUs (Intel Xeon).", "a search with the learned potential PET-MAD, 3 runs (24 atoms): 136 to 229 s each on 32 vCPUs (AMD EPYC, Intel Xeon).", "PBEsol relaxation in VASP, 15 runs (24 atoms): 75 to 735 s each on 16 vCPUs (AMD EPYC, Intel Xeon).", "PBEsol forces on displaced atoms in VASP, 17 runs (24 atoms): 694 to 1,402 s each on 16 vCPUs (AMD EPYC, Intel Xeon).", "r²SCAN+rVV10 relaxation in VASP, 12 runs (24 atoms): 324 to 1,279 s each on 16 vCPUs (AMD EPYC, Intel Xeon).", "PBEsol permittivity and Born charges by perturbation theory in VASP, 4 runs (24 atoms): 891 to 1,584 s each on 16 vCPUs (AMD EPYC).", "r²SCAN+rVV10 forces on displaced atoms in VASP, 22 runs (24 atoms): 549 to 1,410 s each on 16 vCPUs (AMD EPYC, Intel Xeon).", "LDA relaxation in VASP, 8 runs (24 atoms): 129 to 919 s each on 16 vCPUs (AMD EPYC, Intel Xeon).", "LDA forces on displaced atoms in VASP, 16 runs (24 atoms): 129 to 1,075 s each on 16 vCPUs (AMD EPYC, Intel Xeon).", "r²SCAN+rVV10 relaxation under constant forces in VASP, 5 runs (24 atoms): 1,124 to 2,321 s each on 16 vCPUs (AMD EPYC, Intel Xeon).", "r²SCAN+rVV10 levels on a fine mesh in VASP (24 atoms): 840 s on 16 vCPUs (Intel Xeon).", "PBEsol relaxation under constant forces in VASP, 2 runs (24 atoms): 503 to 954 s each on 16 vCPUs (AMD EPYC).", "PBEsol levels on a fine mesh in VASP, 5 runs (24 atoms): 351 to 1,106 s each on 16 vCPUs (AMD EPYC, Intel Xeon).", "LDA permittivity and Born charges by perturbation theory in VASP (24 atoms): 1,619 s on 16 vCPUs (AMD EPYC).", "LDA relaxation under constant forces in VASP, 2 runs (24 atoms): 379 to 1,013 s each on 16 vCPUs (AMD EPYC).", "LDA levels on a fine mesh in VASP (24 atoms): 634 s on 16 vCPUs (AMD EPYC).", "HSE06 single point in VASP, 4 runs (24 atoms): 568 to 821 s each on 32 vCPUs (AMD EPYC, Intel Xeon).", "dielectric-dependent hybrid single point in VASP (24 atoms): 837 s on 32 vCPUs (AMD EPYC)."]}